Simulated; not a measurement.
{"material": "amorphous Ga₅₈Sn₄₂ oxide", "family": "amorphous oxide semiconductors", "design": {"base": "Ga", "second": "Sn", "second_percent": 42, "third": null, "third_percent": 0, "fourth": null, "fourth_percent": 0}, "nominal_atomic_percent": {"Ga": 21.4, "O": 63.1, "Sn": 15.5}, "method": "One cell of this glass, which learned potentials quenched from the melt and DFT then relaxed. One cell's values scatter about the glass's. Springs kept the hot anions from pairing. So fast a quench leaves more disorder than a real glass has, and the composition may really crystallise or unmix. VASP then calculated the cells in r²SCAN+rVV10 at one k-point, without spin. A cell counts as relaxed if no force is over 0.15 eV/Å. A learned potential proposes how the ions follow a strain or a field, and directions in which it slides are pinned. That can leave one cell's modulus a fifth too high. The moduli are Voigt's averages, an upper bound. Neighbours are counted within 1.32 times the cation's usual distance to its three nearest anions, and their means are over the cations. The mean bond length averages each kind of bond's median. The formation energy is from the elements' crystals and molecules, whose runs had their own cutoff and k-meshes, with no correction. The electrons' responses are plain r²SCAN's. The spectrum is of independent electrons on a finer mesh, with the empty bands raised by HSE06's shift. Tauc's line is fitted where α is 30,000 to 200,000 per cm, and no gap is given where it ends well below the cells' lowest transitions. The index is at 633 nm, from ε∞ in a finite field, with that spectrum's dispersion.", "check_against_measurements": {"summary": "Against measurements on dense films and bulk glasses of oxides and oxynitrides, this method's mean error, and its root-mean-square error in a change, were: density 1% low and 5% (45 cases); Young's modulus 18% low and 21% (29 cases); index 1% high and 3% (34 cases); dielectric constant κ 3% low and 37% (76 cases); Tauc gap 13% low and 23% (31 cases, and 1 with no value). Over amorphous materials of all sorts, they were 1% high and 2% for 50 bond lengths, and 1% high and 13% for 53 coordination numbers. No formation energy or thermal conductivity was compared.", "properties": {"density": {"bar": "met", "least_change_taken_as_resolved": "12%"}, "Young's modulus": {"bar": "missed, with an error in a change of 21% (23% among films), against a bar of 11% and 64% for predicting no change", "least_change_taken_as_resolved": "26%"}, "refractive index": {"bar": "missed, with an error in a change of 4.1% among films, against a bar of 3.5% and 19% for predicting no change", "least_change_taken_as_resolved": "7%"}, "dielectric constant κ": {"bar": "missed, with an error in a change of 37% (45% among films), against a bar of 15% and 90% for predicting no change", "least_change_taken_as_resolved": "57%"}, "mean bond length": {"bar": "missed, with an error in a change of 2.7% among films, against a bar of 2% and 22% for predicting no change", "least_change_taken_as_resolved": "4%"}, "mean coordination number": {"bar": "missed, with an error in a change of 13% (15% among films), against a bar of 10% and 69% for predicting no change", "least_change_taken_as_resolved": "17%"}}}, "atoms_in_the_cell": {"Ga": 22, "O": 65, "Sn": 16}, "density_g_per_cm3": 5.958, "youngs_modulus_gpa": 136.524, "mean_coordination": 5.395, "mean_bond_length_angstrom": 1.992, "formation_energy_ev_per_atom": -1.882, "bulk_modulus_gpa": 120.994, "shear_modulus_gpa": 52.031, "failures": [], "structure_from_the_learned_potential": {"cubic_cell_side_angstrom": 10.769, "positions_angstrom": {"Ga": [[7.382, 9.369, 4.345], [5.916, 6.504, 3.474], [3.0, 5.859, 2.83], [4.028, 8.531, 4.672], [1.143, 5.123, 8.493], [6.573, 2.277, 10.455], [0.159, 2.344, 6.752], [3.069, 2.833, 8.348], [7.033, 10.026, 0.293], [3.315, 5.622, 10.294], [3.063, 6.171, 6.466], [9.648, 2.965, 0.934], [5.728, 4.673, 8.15], [10.549, 7.364, 6.256], [6.424, 5.795, 0.42], [1.957, 1.657, 4.619], [8.153, 4.058, 5.511], [9.187, 8.823, 1.685], [9.545, 10.141, 6.292], [0.43, 9.217, 9.369], [0.801, 4.799, 4.928], [10.636, 5.958, 0.245]], "O": [[6.882, 3.318, 8.981], [3.044, 1.058, 8.265], [1.486, 5.423, 10.383], [8.246, 10.479, 1.651], [2.037, 9.478, 8.628], [3.767, 2.083, 4.833], [8.034, 8.15, 3.04], [9.953, 4.654, 1.367], [2.837, 5.897, 8.28], [9.079, 7.019, 7.285], [5.282, 4.604, 3.597], [10.303, 1.627, 2.053], [0.294, 9.086, 6.637], [10.172, 7.125, 1.844], [1.335, 3.348, 7.851], [8.037, 8.485, 0.179], [2.434, 7.475, 1.915], [10.499, 7.654, 10.036], [5.119, 6.238, 6.93], [10.196, 5.311, 9.09], [0.085, 0.016, 10.412], [6.749, 7.864, 8.314], [4.016, 10.284, 5.433], [4.862, 1.529, 10.497], [9.528, 2.648, 9.835], [5.269, 5.825, 9.604], [2.015, 2.079, 0.664], [4.446, 3.594, 7.362], [9.266, 10.668, 4.497], [3.439, 4.842, 1.413], [8.156, 2.932, 3.712], [2.089, 8.773, 4.595], [4.655, 9.615, 8.278], [9.775, 0.941, 7.337], [6.639, 0.257, 3.836], [7.394, 5.986, 4.754], [3.54, 3.772, 9.838], [7.396, 5.456, 2.225], [3.591, 7.547, 10.235], [5.473, 6.991, 1.611], [7.788, 2.369, 1.231], [0.718, 2.956, 5.01], [5.989, 8.116, 4.843], [1.288, 5.841, 3.496], [7.98, 5.838, 10.105], [9.678, 4.905, 4.63], [0.952, 5.946, 6.483], [7.41, 0.617, 9.846], [10.177, 7.544, 4.463], [8.027, 9.066, 6.053], [2.373, 0.718, 3.12], [0.164, 9.561, 2.154], [9.379, 3.488, 6.889], [5.835, 3.925, 0.691], [4.472, 9.431, 2.957], [4.093, 6.771, 3.993], [3.37, 8.002, 6.626], [5.293, 9.677, 0.187], [6.545, 3.188, 5.68], [7.376, 5.169, 7.313], [2.947, 4.747, 5.316], [5.019, 2.084, 2.404], [1.335, 0.777, 6.1], [9.382, 9.527, 8.645], [2.736, 10.073, 0.557]], "Sn": [[6.61, 3.517, 2.544], [4.564, 0.541, 3.702], [8.593, 7.626, 9.199], [2.319, 9.847, 6.632], [8.563, 1.073, 3.093], [8.639, 4.24, 8.648], [7.115, 7.148, 6.438], [3.793, 10.682, 9.68], [9.322, 0.705, 9.277], [1.196, 0.446, 1.429], [0.947, 7.978, 3.203], [4.705, 3.738, 5.363], [3.797, 2.902, 0.871], [4.65, 7.658, 8.475], [4.036, 8.492, 1.225], [8.985, 6.23, 3.296]]}}, "structure_relaxed_by_dft": {"cubic_cell_side_angstrom": 10.763, "positions_angstrom": {"Ga": [[7.378, 9.369, 4.339], [5.908, 6.512, 3.479], [3.003, 5.849, 2.84], [4.028, 8.536, 4.684], [1.152, 5.138, 8.476], [6.569, 2.275, 10.453], [0.159, 2.334, 6.743], [3.063, 2.824, 8.338], [7.027, 10.021, 0.303], [3.324, 5.619, 10.292], [3.071, 6.176, 6.436], [9.653, 2.963, 0.938], [5.721, 4.663, 8.147], [10.537, 7.362, 6.253], [6.427, 5.793, 0.431], [1.946, 1.654, 4.604], [8.151, 4.048, 5.507], [9.188, 8.815, 1.674], [9.537, 10.133, 6.298], [0.431, 9.207, 9.349], [0.802, 4.794, 4.93], [10.635, 5.958, 0.248]], "O": [[6.88, 3.317, 8.978], [3.021, 1.043, 8.266], [1.492, 5.432, 10.367], [8.247, 10.478, 1.651], [2.056, 9.452, 8.625], [3.757, 2.098, 4.807], [8.021, 8.142, 3.031], [9.945, 4.657, 1.375], [2.866, 5.904, 8.265], [9.068, 7.005, 7.285], [5.265, 4.603, 3.586], [10.307, 1.617, 2.056], [0.301, 9.082, 6.658], [10.168, 7.121, 1.843], [1.335, 3.356, 7.834], [8.026, 8.472, 0.177], [2.44, 7.476, 1.926], [10.487, 7.651, 10.035], [5.124, 6.227, 6.903], [10.191, 5.309, 9.083], [0.094, 0.022, 10.4], [6.739, 7.847, 8.311], [4.008, 10.301, 5.438], [4.854, 1.517, 10.489], [9.517, 2.646, 9.83], [5.274, 5.819, 9.601], [2.007, 2.095, 0.681], [4.443, 3.581, 7.347], [9.268, 10.67, 4.5], [3.43, 4.831, 1.413], [8.167, 2.939, 3.717], [2.081, 8.771, 4.604], [4.68, 9.606, 8.277], [9.757, 0.942, 7.344], [6.636, 0.267, 3.831], [7.384, 5.991, 4.741], [3.554, 3.765, 9.827], [7.396, 5.444, 2.22], [3.598, 7.545, 10.24], [5.461, 6.989, 1.623], [7.789, 2.364, 1.242], [0.695, 2.949, 4.986], [5.978, 8.122, 4.847], [1.28, 5.85, 3.499], [7.978, 5.831, 10.096], [9.671, 4.921, 4.641], [0.963, 5.951, 6.491], [7.404, 0.617, 9.844], [10.159, 7.556, 4.46], [8.023, 9.052, 6.053], [2.376, 0.7, 3.111], [0.17, 9.558, 2.152], [9.375, 3.479, 6.885], [5.835, 3.919, 0.694], [4.469, 9.428, 2.961], [4.078, 6.761, 4.029], [3.382, 8.01, 6.615], [5.286, 9.668, 0.193], [6.532, 3.182, 5.641], [7.375, 5.151, 7.289], [2.926, 4.731, 5.298], [5.021, 2.078, 2.398], [1.325, 0.78, 6.098], [9.366, 9.519, 8.64], [2.73, 10.072, 0.556]], "Sn": [[6.607, 3.517, 2.553], [4.561, 0.546, 3.704], [8.583, 7.617, 9.193], [2.318, 9.849, 6.633], [8.56, 1.079, 3.091], [8.635, 4.24, 8.636], [7.109, 7.143, 6.433], [3.797, 10.664, 9.67], [9.314, 0.702, 9.281], [1.199, 0.445, 1.423], [0.947, 7.978, 3.205], [4.697, 3.742, 5.355], [3.798, 2.898, 0.866], [4.64, 7.644, 8.467], [4.028, 8.495, 1.23], [8.979, 6.228, 3.29]]}}, "run_times": ["melt and quench on the learned potential PET-MAD-S 1.6 (with VASP's single points, to correct its pressure), 6 runs (100 to 103 atoms): 1,918 to 4,494 s each on 16 vCPUs (AMD EPYC, Intel Xeon).", "r²SCAN+rVV10 relaxation in VASP, 6 runs (100 to 103 atoms): 558 to 1,093 s each on 16 vCPUs (AMD EPYC, Intel Xeon).", "r²SCAN response to a field in VASP, 4 runs (103 atoms): 1,907 to 2,871 s each on 16 vCPUs (AMD EPYC, Intel Xeon).", "r²SCAN+rVV10 force constants in VASP, 4 runs (103 atoms): 1,422 to 2,067 s each on 16 vCPUs (AMD EPYC, Intel Xeon).", "r²SCAN+rVV10 elastic constants in VASP, 6 runs (100 to 103 atoms): 2,081 to 3,850 s each on 16 vCPUs (AMD EPYC, Intel Xeon).", "HSE06 levels in VASP, 4 runs (103 atoms): 339 to 409 s each on 16 vCPUs (AMD EPYC, Intel Xeon).", "r²SCAN optical spectrum in VASP, 4 runs (103 atoms): 1,711 to 2,280 s each on 16 vCPUs (AMD EPYC)."]}